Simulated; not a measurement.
{"formula": "ZnBeTe2", "space_group": "I-42d", "property": "Seebeck coefficient against doping and temperature", "of": {"carriers": "electrons"}, "method": {"name": "Boltzmann equation at a constant relaxation time, on r²SCAN's bands with spin–orbit coupling and without rVV10", "program": "The DFT code and BoltzTraP2 26.3.1", "known_error": "In our only tests with gaps over 1 eV in r²SCAN, on three oxides and TiCoSb, whose gaps reach 2.2 eV, it fell short of all 14 measured coefficients, typically by a third."}, "notes": ["BoltzTraP2 interpolated the bands from 218 k-points that symmetry leaves distinct, and misses further points near the edges by about 2 meV.", "Each mass is that of one parabolic band with as many electrons and the same conductivity or Seebeck coefficient.", "The values without an axis are for grains of all orientations side by side.", "While one sign of carrier conducts, the coefficient depends on how the relaxation time changes with energy, and not on its length. The second set of values has scattering in proportion to the density of states, which in doped crystals missed measurements by more, nearly always falling short, and sometimes had the wrong sign.", "Doping only moves the Fermi level in the static crystal's bands, which is crude at 10²¹ per cm³. Phonon drag and polarons are left out, and whether the crystal can be so doped or so heated isn't calculated.", "The remaining notes are on the crystal's structure and ground state.", "The gap in r²SCAN+rVV10 is typically 20 to 30% too narrow, by our tests.", "With spin–orbit coupling a gap in r²SCAN+rVV10 is usually too narrow, so it needn't be nearer the real one than the gap without."], "structure": {"cell": {"a": 5.872, "c": 11.636}, "sites": [["Zn", "4a", 0, 0, 0], ["Be", "4b", 0, 0, 0.5], ["Te", "8d", 0.276, 0.25, 0.125]], "relaxed_in": "r²SCAN+rVV10", "starting_structure": "a calculated one from the Alexandria database"}, "values": {"net_doping_per_cm3": [1e+18, 1e+19, 1e+20, 1e+21], "seebeck_coefficient_microvolt_per_K": {"300 K": [-456, -262, -106, -57], "600 K": [-575, -380, -205, -107], "900 K": [-666, -469, -284, -146]}, "seebeck_coefficient_with_scattering_by_density_of_states_microvolt_per_K": {"300 K": [-395, -204, -49, -24], "600 K": [-488, -291, -112, -43], "900 K": [-554, -357, -172, -65]}, "seebeck_coefficient_by_axis_microvolt_per_K": {"a": {"300 K": [-456, -263, -107, -52], "600 K": [-572, -376, -199, -99], "900 K": [-657, -460, -274, -138]}, "c": {"300 K": [-446, -252, -99, -88], "600 K": [-612, -418, -261, -147], "900 K": [-738, -541, -356, -184]}}, "conductivity_over_relaxation_time_1e18_per_ohm_m_s": {"300 K": [0.073, 0.72, 6.5, 49], "600 K": [0.063, 0.63, 5.9, 50], "900 K": [0.057, 0.57, 5.5, 50]}, "conductivity_over_relaxation_time_by_axis_1e18_per_ohm_m_s": {"a": {"300 K": [0.1, 1.0, 9.0, 62], "600 K": [0.087, 0.86, 8.0, 62], "900 K": [0.076, 0.75, 7.2, 62]}, "c": {"300 K": [0.018, 0.18, 1.4, 23], "600 K": [0.016, 0.16, 1.6, 25], "900 K": [0.019, 0.19, 2.0, 27]}}, "fermi_level_above_the_conduction_band_bottom_eV": {"300 K": [-0.07, -0.01, 0.09, 0.3], "600 K": [-0.21, -0.08, 0.06, 0.28], "900 K": [-0.37, -0.19, 0.0, 0.26]}, "conductivity_mass_in_electron_masses": {"300 K": [0.39, 0.39, 0.43, 0.57], "600 K": [0.45, 0.45, 0.48, 0.56], "900 K": [0.5, 0.5, 0.51, 0.56]}, "seebeck_mass_in_electron_masses": {"300 K": [0.75, 0.75, 0.83, 1.9], "600 K": [0.94, 0.96, 1.1, 1.9], "900 K": [1.3, 1.3, 1.4, 2.0]}, "highest_power_factor_over_relaxation_time_1e10_W_per_m_K2_s": {"300 K": 16, "600 K": 57, "900 K": 110}, "doping_at_that_power_factor_per_cm3": {"300 K": 1e+21, "600 K": 1e+21, "900 K": 1e+21}, "seebeck_coefficient_at_that_power_factor_microvolt_per_K": {"300 K": -57, "600 K": -107, "900 K": -146}, "with_a_coefficient_of_at_least_100_microvolt_per_K": {"highest_power_factor_over_relaxation_time_1e10_W_per_m_K2_s": {"300 K": 7.3}, "doping_at_that_power_factor_per_cm3": {"300 K": 1e+20}, "seebeck_coefficient_at_that_power_factor_microvolt_per_K": {"300 K": -101}}, "gap_of_these_bands_eV": 2.07}, "ground_state": {"method": "r²SCAN+rVV10", "program": "dft", "energy_above_hull_meV_per_atom": 6, "magnetic_order": "none"}, "notes_on_the_results": {"notes": ["The bands have a gap of 2.07 eV, against a gap of 2.36 eV without spin–orbit coupling.", "Within 0.3 eV of their bottom, the conduction bands have minima at a point near k = (0, 0, 0.36) (2 valleys), at the zone-boundary point k = (0, 0, 1) (one valley, shared by 2 bands, 0.24 eV higher) and at the zone-boundary point k = (0.5, 0.5, 0) (2 valleys, 0.29 eV higher). Here k is in the reciprocal axes of the conventional cell. Valleys with a barrier of under 15 meV between them count as one.", "The highest power factor is sought among the dopings of 10¹⁷ to 10²¹ per cm³ that give the coefficient the carriers' own sign, and leave the Fermi level within 0.5 eV of the gap. At 300, 600 and 900 K it is still rising at one of those limits. At 300 K its coefficient is under 100 μV/K in size, so the carriers' own conduction of heat would leave a poor thermoelectric."]}, "run_times": {"this_property": ["r²SCAN single point, 2 runs (8 atoms): 6 s (75 k-points) and 9 s (200 k-points) on 4 vCPUs (AMD EPYC).", "r²SCAN single point with band energies, 5 runs (8 atoms, 75 k-points): from 5 s (bands at 6 k-points) to 15 s (bands at 50 k-points) on 4 vCPUs (AMD EPYC), summing to 42 s.", "r²SCAN+SOC single point with band energies, 4 runs (8 atoms, 75 k-points): from 9 s (bands at 12 k-points) to 30 s (bands at 102 k-points) on 16 vCPUs (AMD EPYC), summing to 79 s.", "BoltzTraP2, band interpolation and Boltzmann transport (8 atoms, 18 bands, 218 irreducible k-points): 13 s on 4 vCPUs (AMD EPYC).", "BoltzTraP2, band interpolation and search for valleys (8 atoms, 18 bands, 218 irreducible k-points): 12 s on 4 vCPUs (AMD EPYC).", "Together these used 27 vCPU-minutes."]}}